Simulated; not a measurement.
{"title": "On bare CoO(100), NbCl₅ converts the oxide: one Co atom leaves with Cl ligands, and the rest of the reagent stays", "sort": "conversion", "process": "A model of a step in thermal atomic layer etching. Materials and reagents are varied systematically, so this pair needn't be a known or workable etch.", "surface": "bare CoO(100). The reacting atom is one of the top Co atoms, chosen for its low coordination. It starts with 5 O as neighbours.", "notation": "Each energy is that of its equation's right side less the left, so it's negative where energy is released. What isn't in square brackets is a gas.", "series": [{"series": "On oxides, NbCl₅ converts the oxide: a metal atom leaves with Cl ligands, and the rest of the reagent stays", "what_changes": "the surface", "here": "bare CoO(100)"}, {"series": "On the (100) face of a rock-salt oxide, NbCl₅ converts the oxide: a metal atom leaves with Cl ligands, and the rest of the reagent stays", "what_changes": "the compound", "here": "CoO"}, {"series": "On bare CoO(100), a reagent converts the oxide: one Co atom leaves with Cl ligands, and the rest of the reagent stays", "what_changes": "the reagent", "here": "NbCl₅"}], "method": {"slab": "The slab was cut from the crystal, at r²SCAN+rVV10's lattice, as a stoichiometric and nonpolar one whose ending the learned potential PET-MAD chose. Both its sides were relaxed in r²SCAN+rVV10 before its lowest atoms were held. Its ions start in high spin, in an antiferromagnetic order. The searches for lower electronic states keep that order, and no Hubbard U is used. For this record DFT relaxed all but the 32 held atoms of the slab's 128 (Co₆₄O₆₄), in a periodic cell of 11.94 by 12.27 Å at 76° (1.42 nm²) that is 25 Å high.", "dft": "Plane-wave PAW DFT in our DFT code, with a cutoff of 570 eV (around which the plane waves fade out), the Γ point alone, Gaussian smearing of 0.02 eV and a dipole correction. Each gas is one molecule in a box, at the same cutoff. Structures were converged on r²SCAN+rVV10's own forces, to 0.03 eV/Å unless a doubt says otherwise, by our optimiser, in which a learned potential only chooses the next point. Each energy is then a single point with a search for lower electronic states, magnetic ones included. The values in HSE06-D3(BJ), rev-vdW-DF2 and RPBE are such single points on r²SCAN+rVV10's structures, and not those methods' own minima or saddles. RPBE has no dispersion term, so can put a state that dispersion binds, as it does a large adsorbed molecule, far too high.", "search": "Each changed surface was searched with the potential PET-MAD-S 1.6, learned from r²SCAN without spin, with D3(BJ) added, in 480 relaxations from random starts, short hot dynamics, ligands placed anew and hops of anions. That potential was shown Mg in place of Co. The lowest forms were then annealed and ranked again by a second learned potential, for further starts. Only forms in which every ligand is whole and bonded to some metal atom or the new centre, and no other metal atom has moved by over 1.6 Å, were counted. Those counts include a deeper search, from new starts and with more moves of anions, for the surface with 1 Nb in place of its Co atom, and 3 Cl adsorbed. Molecules' shapes and spins were searched with the learned potential OrbMol-v2. DFT relaxed the lowest one or few of each, and its own lowest is given. A lower form may exist."}, "known_errors": ["This sort of step hasn't been checked against measurements on surfaces.", "A search with twice the effort and another seed led DFT to a form of one of the changed surfaces over 0.1 eV lower in 11 of 46 repeated cases (by up to 1.33 eV). Those repeats were made without any deeper search. On halides, slabs with 1.5 to 2.1 times the atoms changed 12 cases' energies by 0.076 eV on average (2.1% of their mean size), and by at most 0.22. VASP, on the same structures and where it found the same total moments, changed 26 cases' energies by 0.035 eV on average (1.3% of their mean size), and by at most 0.18. A finer k-mesh changed 24 cases' energies by 0.007 eV on average (0.2% of their mean size), and by at most 0.08.", "With two or more ligands on the atom, one search alone can miss a far lower form. ", "Molecules and crystals passed our check of the changes between like cases, against measured or tabulated enthalpies, which include the vibrations that these energies lack. r²SCAN+rVV10's mean errors, with their shares of the enthalpies' mean size, were 0.17 eV (5%) for 19 sublimations of halides, 0.10 eV (9%) for 13 gaseous dimers and adducts, 0.31 eV (33%) for 9 gas reactions that each exchange two to four F for Cl (half of it from InF₃ alone) and 0.33 eV (35%) for 4 reactions that form gaseous acetylacetonates. In the first two groups its values mostly lie above the enthalpies. On r²SCAN+rVV10's structures the four shares were 4, 8, 50 and 52% in HSE06-D3(BJ); 11, 10, 39 and 46% in rev-vdW-DF2; 43, 42, 41 and 53% in RPBE; 4, 5, 35 and 24% in ωB97M-V.", "Energies are electronic ones, extrapolated to no smearing, with no zero-point, thermal or entropy terms and no spin–orbit coupling. They hold for this slab and coverage, and the slab's size wasn't varied for this case.", "These are differences between minima. No barrier was calculated, nor any decomposition of the ligands, and each gas is the one written molecule, though some would condense or form larger ones.", "A conversion counts from the free reagent and the bare surface, so it includes the binding of all that stays. The merely adsorbed reagent may lie far lower, so a negative value doesn't show that the oxide is etched."], "values": [{"quantity": "energy of the conversion", "definition": "[the starting surface] + NbCl₅ → [the surface with 1 Nb in place of its Co atom, and 3 Cl adsorbed] + CoCl₂", "eV": {"r²SCAN+rVV10": -2.5, "HSE06-D3(BJ)": -2.58, "rev-vdW-DF2": -2.76, "RPBE": -2.08}, "agreement": "The 3 methods with dispersion agree on the sign, and span 0.26 eV, or 10% of r²SCAN+rVV10's value. RPBE, without dispersion, has the same sign as r²SCAN+rVV10."}], "notes": ["In rev-vdW-DF2 a slab has next to no gap where r²SCAN+rVV10 gives it one, so those values are less sure.", "HSE06-D3(BJ)'s values are less sure, since the program warned of the starting surface and the surface with 1 Nb in place of its Co atom, and 3 Cl adsorbed (dispersion reference change).", "D3's coefficients for Co switch near these structures, by a step of about 0.08 eV for each such atom, so HSE06-D3(BJ)'s values, and any that build on them, are less sure."], "states": {"about": "All of these are r²SCAN+rVV10's, unless a key names another method. An atom's number is its place in the cell, and a bonded neighbour is any atom within about 1.3 times the sum of the covalent radii. Atoms' moments are Hirshfeld's. A slab's gap and edges are those of the whole thin slab at its k-points, surface states and underside included, so they aren't the material's own. Where a molecule has no bound empty level, its LUMO is a state of its box. The dipole is the whole cell's, and is positive where its positive end is on top. Numbers differ from state to state. Positions are those of the reacting atom, its ligands and their bonded neighbours, or of the atoms around a vacancy, with the vacuum along +z.", "each": [{"state": "the starting surface", "formula": "Co₆₄O₆₄", "bonded_neighbours_Å": {"Co55": "O103 2.09, O106 2.09, O81 2.10, O108 2.12, O105 2.12"}, "bonds_that_tie_it_to_the_surface_Å": {"Co55": [2.09, 2.09, 2.1, 2.12, 2.12]}, "bader_charges_e": {"Co55": 1.3}, "moments_muB": {"cell": 0.0, "Co55": 2.58, "sizes on the other Co": "2.53 to 2.58"}, "gap_eV": {"r²SCAN+rVV10": 1.05, "HSE06-D3(BJ)": 3.11}, "band_edges_from_the_vacuum_eV": {"r²SCAN+rVV10": {"highest_filled": -4.02, "lowest_empty": -2.96}, "HSE06-D3(BJ)": {"highest_filled": -5.07, "lowest_empty": -1.96}}, "dipole_e_Å": -0.01, "positions_Å": "Co55 2.99 6.04 12.30; O81 2.99 5.98 10.21; O103 1.49 7.51 12.33; O105 1.49 4.53 12.33; O106 4.48 7.51 12.33; O108 4.48 4.53 12.33"}, {"state": "NbCl₅", "formula": "NbCl₅", "bonded_neighbours_Å": {"Nb1": "Cl6 2.27, Cl4 2.27, Cl5 2.27, Cl2 2.32, Cl3 2.32"}, "bader_charges_e": {"Nb1": 2.41, "Cl6": -0.47}}, {"state": "the surface with 1 Nb in place of its Co atom, and 3 Cl adsorbed", "formula": "Co₆₃NbO₆₄Cl₃", "other_starts_relaxed_by_dft_lie_higher_by_eV": [0.28, 0.28], "bonded_neighbours_Å": {"Nb128": "O105 1.90, O104 1.91, O73 2.10, O107 2.10, O80 2.21, Cl131 2.32"}, "bonds_that_tie_it_to_the_surface_Å": {"Nb128": [1.9, 1.91, 2.1, 2.1, 2.21]}, "ligands'_bonds_to_metal_atoms_Å": ["Cl: Cl129–Co50 2.35, Cl129–Co52 2.39", "Cl: Cl130–Co50 2.35, Cl130–Co54 2.39", "Cl: Cl131–Nb128 2.32"], "bader_charges_e": {"Nb128": 2.73, "Cl129": -0.63, "Cl130": -0.63, "Cl131": -0.58, "sum over the ligands": -1.84}, "moments_muB": {"cell": -3.0, "Nb128": -0.05, "sizes on the other Co": "2.50 to 2.60"}, "gap_eV": {"r²SCAN+rVV10": 0.96, "HSE06-D3(BJ)": 3.0}, "band_edges_from_the_vacuum_eV": {"r²SCAN+rVV10": {"highest_filled": -5.17, "lowest_empty": -4.21}, "HSE06-D3(BJ)": {"highest_filled": -6.32, "lowest_empty": -3.32}}, "dipole_e_Å": -0.92, "positions_Å": "Co50 -0.80 6.01 13.38; Co52 -0.04 8.94 12.49; Co54 -0.05 3.07 12.49; O73 4.50 7.39 12.24; O80 2.98 6.00 10.32; O104 1.76 4.53 12.33; O105 1.78 7.49 12.34; O107 4.48 4.59 12.24; Nb128 2.96 6.00 12.53; Cl129 -0.13 7.88 14.63; Cl130 -0.14 4.14 14.63; Cl131 3.23 5.99 14.84"}, {"state": "CoCl₂", "formula": "CoCl₂", "bonded_neighbours_Å": {"Co1": "Cl2 2.06, Cl3 2.06"}, "bader_charges_e": {"Co1": 1.06, "Cl2": -0.53, "Cl3": -0.53}, "moments_muB": {"molecule": 3.0, "Co1": 2.58, "Cl2": 0.21, "Cl3": 0.21}, "homo_lumo_gap_eV": {"r²SCAN+rVV10": 1.79, "HSE06-D3(BJ)": 4.3}, "positions_Å": "Co1 8.00 8.01 8.01; Cl2 9.47 9.05 7.00; Cl3 6.54 6.96 9.01"}]}, "run_times": ["r²SCAN+rVV10 relaxation in our DFT code, with the learned potential PET-MAD choosing the steps, 4 runs (128 to 131 atoms): 1,036 to 6,260 s each on 16 vCPUs (AMD EPYC, Intel Xeon).", "r²SCAN+rVV10 single point in our DFT code, with a search for lower electronic states, 4 runs (128 to 131 atoms): 737 to 4,747 s each on 16 vCPUs (AMD EPYC, Intel Xeon).", "search for low forms with the learned potential PET-MAD and D3(BJ), 4 runs (129 to 131 atoms): 1,459 to 3,088 s each on 16 vCPUs (AMD EPYC).", "search for low forms with the learned potential PET-MAD and D3(BJ) (128 atoms): 2,340 s on 32 vCPUs (AMD EPYC).", "rev-vdW-DF2 single point in our DFT code, with a search for lower electronic states, 2 runs (128 to 131 atoms): 273 to 415 s each on 16 vCPUs (AMD EPYC).", "RPBE single point in our DFT code, with a search for lower electronic states, 2 runs (128 to 131 atoms): 652 to 866 s each on 16 vCPUs (AMD EPYC, Intel Xeon 6975P-C).", "HSE06-D3(BJ) single point in our DFT code, with a search for lower electronic states (128 atoms): 78 s on one H200.", "search for a molecule's low forms with the learned potential OrbMol-v2, 2 runs (3 to 6 atoms): 11 to 24 s each on 8 vCPUs (AMD EPYC).", "r²SCAN+rVV10 relaxation of a molecule in our DFT code, with the learned potential OrbMol-v2 choosing the steps, 2 runs (3 to 6 atoms): 29 to 84 s each on 16 vCPUs (AMD EPYC).", "r²SCAN+rVV10 single point of a molecule in our DFT code, with a search for lower electronic states, 2 runs (3 to 6 atoms): 67 to 79 s each on 8 vCPUs (AMD EPYC).", "rev-vdW-DF2 single point of a molecule in our DFT code, with a search for lower electronic states, 2 runs (3 to 6 atoms): 40 to 49 s each on 8 vCPUs (AMD EPYC).", "RPBE single point of a molecule in our DFT code, with a search for lower electronic states, 2 runs (3 to 6 atoms): 21 to 25 s each on 8 vCPUs (AMD EPYC).", "HSE06-D3(BJ) single point of a molecule in our DFT code, with a search for lower electronic states, 2 runs (3 to 6 atoms): 12 to 17 s each on one H200.", "ωB97M-V single point of a molecule in our DFT code, with a search for lower electronic states, 2 runs (3 to 6 atoms): 22 to 27 s each on one H200.", "anneals by molecular dynamics, and relaxations with a learned potential, and not DFT (131 atoms): 110 s on one shared H100.", "HSE06-D3(BJ) single point in our DFT code, with a search for lower electronic states (131 atoms): 202 s on one H100."]}